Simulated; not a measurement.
{"formula": "Ba2Cu2Cd2S5", "space_group": "C2/m", "property": "point defect", "of": {"defect": "Cd on Ba's site"}, "method": {"name": "HSE06 supercell at one k-point, with the atoms held where r²SCAN left them after a search in PBEsol, and corrected for its size", "program": "VASP 6.6.1, with our DFT code for the band gap and the permittivities, and pydefect 0.10.1 for the correction", "known_error": "This sort of defect wasn't checked systematically, but donors' levels deeper than 0.1 eV were 0.3 eV from measured ones on average, and anion vacancies' 0.5 eV; it binds localised holes less deeply than our study in r²SCAN, by up to 2 eV in the widest gaps."}, "notes": ["Charges from +2 to −2 were calculated, in a supercell of 55 atoms whose images lie 10.1 Å apart. There, at one mean-value k-point, away from Γ, VASP relaxed 19 defect structures with PBEsol, and then, with r²SCAN, the best at each charge that the defect held. A relaxation stops, often at its first step in the second functional, once it is predicted to gain under 4 meV more in the first or 8 meV in the second, and that gain is counted. One that runs out of steps may have up to 50 meV left. The size correction (after Kumagai and Oba) uses a static permittivity of 11.6 to 19.9 by axis.", "An electron that might trap itself beside it wasn't sought. Only the nearest neighbours are listed, so longer bonds may be left out.", "The remaining notes are on the crystal's structure and ground state.", "r²SCAN puts Cu's and Ag's filled d levels too high, so such a compound's gap is typically 0.6 to 1.1 eV too narrow, and can close."], "caution": "Some of these results are doubtful; see the notes after them.", "values": {"host_band_gap_eV": 2.19, "stable_charges": [1, 0, -1, -2], "transition_levels": [{"charges": "+1/0", "above_valence_band_eV": 0.04, "below_conduction_band_eV": 2.16}, {"charges": "0/-1", "above_valence_band_eV": 1.7, "below_conduction_band_eV": 0.5}, {"charges": "-1/-2", "above_valence_band_eV": 1.83, "below_conduction_band_eV": 0.36}]}, "structure": {"cell": {"a": 14.717, "b": 4.102, "c": 9.204, "beta": 113.58}, "sites": [["Ba", "4i", 0.3298, 0, 0.8038], ["Cu", "4i", 0.3759, 0, 0.4533], ["Cd", "4i", 0.0503, 0, 0.7572], ["S", "2a", 0, 0, 0], ["S", "4i", 0.1285, 0, 0.4409], ["S", "4i", 0.3369, 0, 0.1852]], "relaxed_in": "r²SCAN", "starting_structure": "a calculated one from the Open Quantum Materials Database"}, "ground_state": {"method": "r²SCAN", "program": "our DFT code", "energy_above_hull_meV_per_atom": 9, "magnetic_order": "none"}, "notes_on_the_results": {"notes": ["VASP then ran HSE06 on four of the defect's structures and on the perfect cell, with the atoms held. Those are the states that were stable in r²SCAN or might become so, and the hybrid hasn't tested any other charge. The valence-band top is the perfect cell's highest level, moved by r²SCAN's step from its k-point to the true top, and the gap of 2.2 eV is HSE06's by our DFT code.", "As the Fermi level rises through the gap, the defect's charge goes from +1 to 0, then −1, then −2. (+1/0) lies 0.04 eV above the valence-band top and 2.16 eV below the conduction-band bottom. (0/−1) lies 1.70 eV above the valence-band top and 0.50 eV below the conduction-band bottom. (−1/−2) lies 1.83 eV above the valence-band top and 0.36 eV below the conduction-band bottom.", "Counting from the valence-band top, the study from r²SCAN's energies, in the same gap, has (+1/0) at 0.19 eV; (0/−1) at 1.63 eV; (−1/−2) at 1.83 eV. That study's energy at a charge of +1 isn't plain r²SCAN's, whose self-interaction tends to spread a carrier. The trapped hole's energy is taken from its orbital, as calculated in the same structure without that carrier.", "At a charge of 0, it has 3 S at 2.52 to 2.58 Å, where Ba had 8 S at 3.18 to 3.47 Å and 3 Cu at 3.55 to 3.64 Å (of which 3 Cu are now 4.43 to 4.51 Å away and 5 S are now 3.45 to 4.66 Å away), and lies 1.2 Å off the site. At a charge of −1, with one unpaired electron and 56% of the atoms' spin on one Cd, it has 3 S at 2.74 to 2.88 Å, where Ba had 8 S at 3.18 to 3.47 Å and 3 Cu at 3.55 to 3.64 Å (of which 3 Cu are now 4.09 to 4.17 Å away and 5 S are now 3.51 to 4.24 Å away), and lies 0.7 Å off the site. At a charge of +1, with one unpaired electron and 38% of the atoms' spin on one Cu, it has 5 S at 2.62 to 3.06 Å, where Ba had 8 S at 3.18 to 3.47 Å and 3 Cu at 3.55 to 3.64 Å (of which 3 Cu are now 4.13 to 4.27 Å away and 3 S are now 4.07 to 4.35 Å away), and lies 1.0 Å off the site. At a charge of −2, it has 8 S at 3.38 to 3.50 Å, 3 Cu at 3.58 Å, 2 Ba at 3.83 Å and 3 Cd at 3.91 to 3.99 Å, where Ba had 8 S at 3.18 to 3.47 Å, 3 Cu at 3.55 to 3.64 Å and 3 Cd at 3.96 to 4.01 Å.", "The charge −1 is stable by only 0.07 eV, which is within this method's error, so it may not be stable at all. The level (+1/0) lies so near the valence-band top that the charge +1 may not be stable."]}, "run_times": {"this_property": ["Our DFT code, r²SCAN single point (11 atoms, 36 k-points): 12 s on 4 vCPUs (Intel Xeon).", "Our DFT code, HSE06 single point with band energies (11 atoms, 60 k-points, bands at 5 k-points): 3.1 min on 16 vCPUs (Intel Xeon).", "Our DFT code, r²SCAN single point with band energies (11 atoms, 108 k-points, bands at 4 k-points): 21 s on 4 vCPUs (Intel Xeon).", "Our DFT code, r²SCAN DFPT Γ-point phonons, permittivity and Born charges with their ground state (11 atoms, 108 k-points, further k-points of its own for the field's response): 80 s on 16 vCPUs (AMD EPYC).", "pydefect, finite-size charge corrections, 28 runs: 2 to 5 s each on 4 vCPUs, summing to 72 s.", "Its runs, timed or not, include those on the perfect crystal, and the semilocal search for the defect's structures."]}}